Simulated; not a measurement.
{"formula": "CaAl2SiO6", "space_group": "C2", "property": "surface energy and band edges", "of": {"face": "(2 2 -1)", "terminations": ["O, with 3 O at 0.58 Å beneath it as cut", "O, with O at 0.35 Å and 2 O at 0.54 Å beneath it as cut"]}, "method": {"name": "r²SCAN on a slab", "program": "dft"}, "notes": ["The cut breaks 7.0 Al–O (1.75 to 2.04 Å), 5.6 Ca–O (2.38 to 2.55 Å) and 1.4 Si–O (1.62 Å) bonds per nm², for the two new faces together.", "The slab's two sides differ, so its energy and stress are their means, and any pair of numbers is in the order of the terminations.", "The slab is bare and stoichiometric. A learned potential (PET-OMat) chose its cut.", "The remaining notes are on the crystal's structure and ground state.", "The gap in r²SCAN is typically 20 to 30% too narrow, by our tests."], "caution": "Some of these results are doubtful; see the notes after them.", "structure": {"cell": {"a": 9.604, "b": 8.633, "c": 5.281, "beta": 105.93}, "sites": [["Ca", "2a", 0, 0, 0], ["Ca", "2b", 0, 0.3775, 0.5], ["Al", "2a", 0, 0.5996, 0], ["Al", "2b", 0, 0.7789, 0.5], ["Al", "4c", 0.2146, 0.2878, 0.0368], ["Si", "4c", 0.2091, 0.0931, 0.5323], ["O", "4c", 0.0959, 0.7712, 0.8627], ["O", "4c", 0.1134, 0.6071, 0.3825], ["O", "4c", 0.1283, 0.4597, 0.928], ["O", "4c", 0.1389, 0.9244, 0.4458], ["O", "4c", 0.1431, 0.2031, 0.2756], ["O", "4c", 0.1459, 0.1636, 0.7628]], "relaxed_in": "r²SCAN", "starting_structure": "a calculated one from the Open Quantum Materials Database", "slab": {"atoms": 120, "thickness_A": 17.6, "surface_cell": {"a": 6.46, "b": 11.2, "gamma": 97.5}}}, "values": {"mean_surface_energy_J_per_m2": null, "ionisation_energy_eV": null, "electron_affinity_eV": null}, "ground_state": {"method": "r²SCAN", "program": "dft", "energy_above_hull_meV_per_atom": 21, "magnetic_order": "none"}, "notes_on_the_results": {"notes": ["As cut, the slab has an electric field inside, from a polar cut or from charge that passes between its sides, and it wasn't relaxed. Another termination of this face needn't have one. Such a field tilts a slab's levels, and makes its energy depend on its thickness. So its figures are unreliable, and none is given as a value."], "on_the_method": {"known_error": "None applies, since it gives no value."}}, "run_times": {"this_property": ["The learned potential PET-OMat, first guess at the structure, which DFT may not use (20 atoms): 11 s on 4 vCPUs (AMD EPYC).", "The learned potential PET-OMat, screening and relaxations of candidate slabs, 6 runs: from 1.8 min (at most 128 atoms, 1 face) to 16 min (at most 128 atoms, 15 faces) on 16 vCPUs, summing to 35 min.", "r²SCAN single point, 18 runs: from 30 s (60 atoms, 16 k-points, cell with vacuum) to 13 min (120 atoms, 45 k-points, cell with vacuum) on 16 vCPUs, summing to 56 min.", "r²SCAN single point, 5 runs (20 atoms): from 21 s (4×4×4 k-mesh) to 35 s (72 k-points) on 4 vCPUs, summing to 2.2 min.", "r²SCAN relaxation in a fixed cell, 3 runs (cell with vacuum): from 17 s (60 atoms, 8 k-points, 7 steps) to 2.2 min (100 atoms, 28 k-points, 3 steps) on 16 vCPUs, summing to 4.3 min.", "r²SCAN single point with band energies (100 atoms, 66 k-points, bands at 22 k-points, cell with vacuum): 5.9 min on 16 vCPUs (Intel Xeon).", "r²SCAN single point with band energies, 2 runs (20 atoms, bands at 1 k-point): 10 s (30 k-points) and 12 s (36 k-points) on 4 vCPUs (AMD EPYC).", "HSE06 single point with band energies (20 atoms, 30 k-points, bands at 3 k-points): 25 s on 16 vCPUs (Intel Xeon).", "HSE06 single point (60 atoms, 12 k-points, cell with vacuum): 99 s on 16 vCPUs (AMD EPYC).", "Together these used 28 vCPU-hours.", "These runs were for 5 cuts of its faces together."]}}